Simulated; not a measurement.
{"formula": "SrAu6Si2", "space_group": "P4/mmm", "property": "relaxed structure and formation energy", "method": {"name": "r²SCAN", "program": "dft", "known_error": "On alloys and other crystals with few anions or none in our tests, it missed measured formation enthalpies by 0.05 eV per atom and volumes by 1.5% on average. Its competing phases and elements may have used any of our builds. Put on one zero, their energies agreed within 0.13 meV per atom in nine of ten, but about one magnetic run in fifty ended in another state."}, "notes": ["A learned potential took the relaxation's first steps, and DFT finished it. No distortion of lower symmetry was looked for, except any that an order of spins or orbitals brings, so the crystal may be unstable against one.", "The values with spin–orbit coupling rest on a further run, with no atom moved. All the others leave it out.", "The hull is built from a list of measured and predicted phases of these elements, in the same method. Most of those were relaxed by a learned potential and then loosely by DFT, which in a few left the potential's cell as it was.", "In our tests the cohesive energies of 22 transition metals missed by 0.4 eV per atom on average, and a compound carries its elements' errors in proportion.", "The states at the Fermi level are averaged over about 0.1 eV.", "A label such as Au1 counts that element's sites, in the structure's order.", "The formation energy is relative to fcc Sr (ferromagnetic in r²SCAN, unlike the real metal; the moments lower that metal by about 8 meV per Sr atom), fcc Au and diamond Si.", "Our list of phases has no other structure of this formula, so none was compared."], "values": {"formation_energy_eV_per_atom": -0.326, "energy_above_hull_meV_per_atom": 19, "cohesive_energy_eV_per_atom": 3.84, "band_gap_eV": 0.0, "states_at_fermi_level_per_eV_per_atom": 0.26, "unenhanced_sommerfeld_coefficient_mJ_per_K2_per_mol_of_atoms": 0.6, "density_g_per_cm3": 12.94, "volume_Å3_per_atom": 18.91, "magnetic_order": "none", "formation_energy_with_spin_orbit_eV_per_atom": -0.329, "band_gap_with_spin_orbit_eV": 0.0, "states_at_fermi_level_with_spin_orbit_per_eV_per_atom": 0.27, "dimensions_of_bonding": 3, "is_polar": false, "nearest_neighbours_Å": {"Si–Si": 2.46, "Au–Si": 2.51, "Au–Au": 2.92, "Sr–Au": 3.25}, "neighbours": {"Sr": "8 Au at 3.25 Å and 8 Si at 3.41 Å", "Au1": "12 Au (8 at 2.92 and 4 at 3.18 Å) [cuboctahedron]", "Au2": "12 Au (8 at 2.92 and 4 at 3.18 Å) and 2 Si at 2.97 Å", "Au3": "2 Si at 2.51 Å (127° apart), 8 Au (4 at 2.92 and 4 at 3.18 Å) and 2 Sr at 3.25 Å", "Si": "1 Si at 2.46 Å, 5 Au (4 at 2.51 and 1 at 2.97 Å) and 4 Sr at 3.41 Å"}, "lowest_mixture_of_other_formulas": [{"formula": "SrAu3Si", "space_group": "P4/nmm", "share_of_atoms": 0.556, "formation_energy_eV_per_atom": -0.606, "structure_is_by_analogy": true}, {"formula": "Au4Si", "space_group": "I-42m", "share_of_atoms": 0.417, "formation_energy_eV_per_atom": -0.019, "structure_is_from": "OQMD"}, {"formula": "Si", "share_of_atoms": 0.028}], "energy_above_that_mixture_meV_per_atom": 19}, "structure": {"cell": {"a": 4.502, "c": 8.397}, "sites": [["Sr", "1a", 0, 0, 0], ["Au", "1b", 0, 0, 0.5], ["Au", "1d", 0.5, 0.5, 0.5], ["Au", "4i", 0, 0.5, 0.2792], ["Si", "2h", 0.5, 0.5, 0.1467]], "relaxed_in": "r²SCAN", "before_relaxation": {"source": "a guess, made by putting other elements into a known structure and scaling its cell", "space_group": "P4/mmm", "cell": {"a": 4.464, "c": 8.833}, "sites": [["Sr", "1a", 0, 0, 0], ["Au", "1b", 0, 0, 0.5], ["Au", "1d", 0.5, 0.5, 0.5], ["Au", "4i", 0, 0.5, 0.2864], ["Si", "2h", 0.5, 0.5, 0.135]]}}, "notes_on_the_results": {"notes": ["No lower state came from starting with parallel spins."]}, "run_times": {"relaxation_and_ground_state": ["The learned potential PET-MAD, first guess at the structure, which DFT may not use (9 atoms): 11 s on 4 vCPUs (AMD EPYC).", "r²SCAN single point, 5 runs (9 atoms): from 8 s (75 k-points, spin-polarised) to 17 s (512 k-points) on 4 vCPUs (AMD EPYC), summing to 58 s.", "r²SCAN relaxation (9 atoms, 216 k-points, 6 steps): 16 s on 4 vCPUs (AMD EPYC).", "r²SCAN relaxation (9 atoms, 512 k-points, 6 steps): 13 s on 16 vCPUs (AMD EPYC).", "r²SCAN single point with band energies (9 atoms, 294 k-points, bands at 144 k-points): 11 s on 16 vCPUs (AMD EPYC).", "r²SCAN single point with density of states (9 atoms, 128 k-points, 1,024-point k-mesh for the density of states): 24 s on 4 vCPUs (AMD EPYC).", "r²SCAN+SOC single point with density of states (9 atoms, 128 k-points, 1,024-point k-mesh for the density of states): 14 s on 16 vCPUs (AMD EPYC).", "Together these used 17 vCPU-minutes."]}}